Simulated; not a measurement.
{"material": "OsO₂ on 4H-SiC(000-1)", "family": "contacts to silicon carbide", "design": {"semiconductor": "4H-SiC", "face": "(000-1)", "contact": "OsO2"}, "name": "OsO₂ on 4H-SiC(000-1)", "semiconductor": "4H-SiC", "semiconductor_face": "(000-1)", "contact": "OsO2", "contact_structure": "relaxed from COD 9007542", "contact_space_group": "P4_2/mnm", "spin": "none, so any magnetic order is left out", "terminating_element": null, "segregated_element": null, "method": "Periodic cells of alternating semiconductor and contact, each with two interfaces and its own orientation of the contact, which takes the strain. The learned potential PET-MAD chose each cell's endings and arrangement. Our DFT code then relaxed all but the semiconductor's middle in r²SCAN (PAW, 480 eV). A barrier joins r²SCAN's Fermi level to the bulk's HSE06 band edges through the electrostatic potential in that middle, with spin–orbit coupling in the valence edge. It is the named face's, and the interface energy is the mean of that face's and the opposite one's. The interface energy is against the bulk semiconductor and the strained contact, whose strain energy is the learned potential's, at the chemical potentials given, which are in the middle of any range that is left free, and against the pure element for any added atoms. That with no reservoir has each cell at the potentials that favour it least, of those that the two crystals allow. A relaxation has settled once its forces are under 0.12 eV/Å and the next step promises under 0.03 eV, or once they are under 0.35 eV/Å and two steps have gained under 0.03 eV.", "check_against_measurements": {"summary": "This method failed its comparison with measurements on such contacts. Against 8 published barriers of cleanly laid or reacted contacts on bare 6H-SiC, it was 0.39 eV off (root mean square), and 0.18 eV too high on average. Seven more, on oxygen-covered 3C-SiC, were 0.71 eV too low. Over all 15, the difference between two contacts was 0.51 eV off, which is worse than the 0.41 eV of predicting none, and had the right sign in only 12 of 23 pairs that differ by 0.2 eV or more. Most compounds, and interface energies, are unchecked. The calculated gaps are 0.11 to 0.14 eV under the measured ones in Hara's thesis (Kyoto University). So these values are this method's, and aren't known to be a real contact's.", "properties": {}}, "notes": ["on this polar face the barrier is rough, as the potential's slope in the semiconductor's middle is followed in a straight line to the face", "every interface is clean and at 0 K; the search lets the outer 3 to 4 Å of each crystal mix, which for a reactive metal can take up most or all of the contact, as that may be only 11 Å thick", "the search is short and can miss the lowest arrangement, and the barriers have no image lowering or band bending", "the k-mesh is shifted to leave out the zone's centre, so states at a band's very edge aren't sampled; a negative barrier means that the Fermi level lies in the band, and its size is rough", "VASP supplied the band edges' small steps from the k-mesh to the true extrema, and the spin–orbit shift", "the search could add or remove outer atoms, so the element that meets the contact needn't be the one that usually ends this face"], "caution": "Some of these results are doubtful; see the notes after them.", "electron_barrier_eV": 0.68, "hole_barrier_eV": 2.45, "hse06_band_gap_eV": 3.14, "interface_energy_J_per_m2": -3.2, "interface_energy_with_no_reservoir_J_per_m2": -1.45, "values_are": "means over the cells", "cells_without_a_result": 0, "barrier_standard_error_eV": 0.27, "barrier_standard_error_is": "from the 0.27 eV by which such a contact's cells usually scatter", "chemical_potentials_against_the_elements_eV": {"Si": -0.36, "C": -0.36, "Os": -1.57, "O": -0.79}, "cells": [{"contact_face": "(101)", "contact_strains_percent": [3.3, -3.0], "area_angstrom2": 49.2, "formula": "C53O43Os16Si59", "electron_barrier_eV": 0.68, "hole_barrier_eV": 2.45, "interface_energy_J_per_m2": -3.2, "rough_electron_barrier_at_the_opposite_face_eV": 1.77, "k_mesh": [6, 4, 1], "largest_force_eV_per_angstrom": 0.169, "relaxation_settled": true, "thickest_mixed_layer_angstrom": 1.4, "contact_atoms": 59, "contact_atoms_over_3.6_angstrom_from_the_semiconductors": 29, "structure_from_the_learned_potential": {"lattice_angstrom": [[4.614, 2.664, 0.0], [-4.614, 7.991, 0.0], [-1.558, -2.611, 36.002]], "species": ["O", "O", "O", "O", "Os", "Os", "Os", "Os", "O", "O", "O", "O", "O", "O", "O", "O", "Si", "Si", "Si", "Si", "Si", "Si", "C", "C", "C", "C", "C", "O", "Si", "Si", "Si", "Si", "Si", "Si", "C", "C", "C", "C", "C", "C", "Si", "Si", "Si", "Si", "Si", "Si", "C", "C", "C", "C", "C", "C", "Si", "Si", "Si", "Si", "Si", "Si", "C", "C", "C", "C", "C", "C", "Si", "Si", "Si", "Si", "Si", "Si", "C", "C", "C", "C", "C", "C", "Si", "Si", "Si", "Si", "Si", "Si", "C", "C", "C", "C", "C", "C", "Si", "Si", "Si", "Si", "Si", "Si", "C", "C", "C", "C", "C", "C", "Si", "Si", "Si", "Si", "Si", "Si", "C", "C", "C", "C", "C", "C", "Si", "Si", "Si", "Si", "Si", "Si", "C", "C", "C", "C", "C", "C", "O", "Si", "Si", "Si", "O", "Si", "Si", "O", "O", "O", "O", "O", "O", "O", "O", "Os", "Os", "Os", "Os", "O", "O", "O", "O", "O", "O", "O", "O", "Os", "Os", "Os", "Os", "O", "O", "O", "O", "O", "O", "O", "O", "Os", "Os", "Os", "Os", "O", "O", "O", "O"], "cartesian_positions_angstrom": [[0.251, 8.417, -14.236], [2.619, 4.401, -14.216], [-1.743, 6.588, -14.208], [0.544, 2.615, -14.215], [-3.395, 7.295, -13.482], [2.338, 2.592, -13.458], [-1.142, 3.298, -13.388], [0.063, 6.687, -13.34], [1.838, 6.606, -12.785], [-2.491, 8.824, -12.803], [4.2, 2.546, -12.359], [-0.342, 5.06, -12.14], [1.626, 3.301, -11.835], [-2.861, 6.588, -11.666], [-0.831, 2.236, -11.65], [-0.317, 7.735, -11.549], [-0.22, 0.741, -10.955], [-1.823, 7.648, -10.761], [-0.131, 5.285, -10.46], [1.276, 8.1, -10.441], [1.56, 2.821, -10.308], [-1.546, 2.738, -10.202], [1.505, 0.942, -10.04], [1.44, 6.252, -9.918], [-1.622, 6.14, -9.698], [-0.015, 3.613, -9.641], [3.077, 3.614, -9.652], [0.112, 8.84, -9.477], [-3.098, 8.87, -7.99], [1.516, 6.228, -7.906], [-1.553, 6.211, -7.872], [0.014, 8.872, -7.819], [3.109, 3.548, -7.825], [0.002, 3.587, -7.801], [-1.553, 9.74, -7.294], [-3.081, 7.128, -7.263], [-0.006, 7.094, -7.246], [0.032, 1.78, -7.25], [1.558, 4.463, -7.238], [-1.564, 4.442, -7.231], [-1.547, 9.757, -5.367], [0.016, 1.774, -5.352], [0.001, 7.097, -5.348], [-3.074, 7.119, -5.358], [1.544, 4.452, -5.344], [-1.551, 4.44, -5.343], [0.0, 8.881, -4.735], [1.542, 0.89, -4.716], [1.534, 6.218, -4.709], [-1.543, 6.22, -4.724], [3.082, 3.547, -4.734], [0.001, 3.554, -4.726], [0.0, 8.879, -2.832], [1.538, 0.888, -2.832], [1.538, 6.215, -2.832], [-1.538, 6.215, -2.832], [3.076, 3.552, -2.832], [0.0, 3.552, -2.832], [-3.076, 5.327, -2.209], [-1.538, 7.991, -2.209], [-1.538, 2.664, -2.209], [0.0, 5.327, -2.209], [0.0, 0.0, -2.209], [1.538, 2.664, -2.209], [-3.076, 5.327, -0.315], [-1.538, 7.991, -0.315], [-1.538, 2.664, -0.315], [0.0, 5.327, -0.315], [0.0, 0.0, -0.315], [1.538, 2.664, -0.315], [0.0, 8.879, 0.315], [1.538, 0.888, 0.315], [1.538, 6.215, 0.315], [-1.538, 6.215, 0.315], [3.076, 3.552, 0.315], [0.0, 3.552, 0.315], [0.0, 8.879, 2.203], [1.538, 0.888, 2.203], [1.538, 6.215, 2.203], [-1.538, 6.215, 2.203], [3.076, 3.552, 2.203], [0.0, 3.552, 2.203], [-1.538, 9.767, 2.826], [0.0, 1.776, 2.826], [0.0, 7.103, 2.826], [-3.076, 7.103, 2.826], [1.538, 4.44, 2.826], [-1.538, 4.44, 2.826], [-1.53, 9.764, 4.716], [0.004, 1.781, 4.71], [-0.003, 7.101, 4.725], [-3.076, 7.098, 4.719], [1.537, 4.439, 4.716], [-1.545, 4.44, 4.719], [0.003, 8.874, 5.373], [1.541, 0.886, 5.338], [1.534, 6.21, 5.363], [-1.541, 6.212, 5.366], [3.085, 3.554, 5.336], [-0.009, 3.559, 5.354], [3.091, 3.554, 7.204], [1.542, 0.89, 7.207], [-0.018, 3.562, 7.233], [1.534, 6.203, 7.246], [-1.548, 6.211, 7.251], [0.008, 8.867, 7.266], [1.541, 2.683, 7.784], [0.018, 0.01, 7.864], [-1.556, 7.99, 7.882], [3.065, 5.308, 7.886], [-0.008, 5.341, 7.904], [1.553, 7.956, 7.906], [1.549, 2.692, 9.62], [0.013, 0.015, 9.75], [-1.556, 7.988, 9.767], [3.058, 5.248, 9.778], [-0.036, 5.345, 9.794], [1.557, 7.938, 9.808], [0.032, 8.838, 10.292], [-0.011, 3.507, 10.296], [1.552, 0.994, 10.36], [3.068, 3.48, 10.421], [-1.604, 6.234, 10.484], [1.558, 6.143, 10.541], [1.553, 1.541, 11.761], [-0.096, 9.101, 12.069], [-0.033, 3.604, 12.088], [2.893, 2.614, 12.187], [-0.176, 5.26, 12.329], [-1.634, 6.352, 12.444], [1.527, 5.699, 12.45], [1.525, 3.868, 12.749], [-3.279, 6.859, 12.778], [-0.777, 7.752, 12.81], [-1.341, 3.031, 12.872], [3.419, 2.825, 13.839], [1.244, 6.51, 13.872], [-1.568, 5.78, 14.077], [0.948, 1.754, 14.237], [-3.872, 7.974, 14.781], [-0.444, 7.285, 14.856], [-1.592, 3.95, 14.882], [1.799, 3.289, 14.889], [0.541, 8.834, 15.576], [-2.079, 8.001, 15.619], [2.81, 4.844, 15.636], [0.184, 4.031, 15.688], [-1.856, 4.802, 16.64], [0.438, 0.759, 16.599], [0.138, 6.661, 16.638], [2.434, 2.665, 16.637], [1.124, 8.212, 17.401], [3.439, 4.205, 17.413], [-2.344, 8.864, 17.397], [-0.025, 4.888, 17.45], [-2.502, 7.087, 18.185], [-0.211, 3.1, 18.222], [-0.509, 8.953, 18.185], [1.82, 4.945, 18.22], [-0.247, 5.732, 19.232], [2.021, 1.735, 19.194], [1.749, 7.565, 19.2], [4.05, 3.586, 19.213], [-1.902, 6.451, 19.972], [0.406, 2.466, 20.019], [-0.766, 9.799, 19.977], [1.585, 5.791, 20.019], [-0.945, 8.02, 20.766], [1.412, 4.015, 20.805], [-3.524, 7.204, 20.744], [-1.214, 3.174, 20.88]]}, "structure_relaxed_in_r2scan": {"lattice_angstrom": [[4.614, 2.664, 0.0], [-4.614, 7.991, 0.0], [-1.541, -2.437, 36.004]], "species": ["O", "O", "O", "O", "Os", "Os", "Os", "Os", "O", "O", "O", "O", "O", "O", "O", "O", "Si", "Si", "Si", "Si", "Si", "Si", "C", "C", "C", "C", "C", "O", "Si", "Si", "Si", "Si", "Si", "Si", "C", "C", "C", "C", "C", "C", "Si", "Si", "Si", "Si", "Si", "Si", "C", "C", "C", "C", "C", "C", "Si", "Si", "Si", "Si", "Si", "Si", "C", "C", "C", "C", "C", "C", "Si", "Si", "Si", "Si", "Si", "Si", "C", "C", "C", "C", "C", "C", "Si", "Si", "Si", "Si", "Si", "Si", "C", "C", "C", "C", "C", "C", "Si", "Si", "Si", "Si", "Si", "Si", "C", "C", "C", "C", "C", "C", "Si", "Si", "Si", "Si", "Si", "Si", "C", "C", "C", "C", "C", "C", "Si", "Si", "Si", "Si", "Si", "Si", "C", "C", "C", "C", "C", "C", "O", "Si", "Si", "Si", "O", "Si", "Si", "O", "O", "O", "O", "O", "O", "O", "O", "Os", "Os", "Os", "Os", "O", "O", "O", "O", "O", "O", "O", "O", "Os", "Os", "Os", "Os", "O", "O", "O", "O", "O", "O", "O", "O", "Os", "Os", "Os", "Os", "O", "O", "O", "O"], "cartesian_positions_angstrom": [[0.279, 8.334, -14.249], [2.67, 4.311, -14.209], [-1.738, 6.543, -14.181], [0.566, 2.528, -14.161], [-3.399, 7.215, -13.455], [2.405, 2.491, -13.421], [-1.092, 3.208, -13.371], [0.083, 6.629, -13.338], [1.877, 6.497, -12.828], [-2.4, 8.691, -12.645], [4.228, 2.479, -12.31], [-0.338, 5.027, -12.137], [1.608, 3.245, -11.859], [-2.86, 6.516, -11.681], [-0.842, 2.177, -11.631], [-0.268, 7.667, -11.551], [-0.217, 0.706, -10.907], [-1.856, 7.686, -10.863], [-0.144, 5.3, -10.45], [1.284, 8.082, -10.421], [1.537, 2.811, -10.31], [-1.556, 2.721, -10.192], [1.488, 0.936, -10.013], [1.444, 6.244, -9.894], [-1.634, 6.173, -9.712], [-0.029, 3.614, -9.644], [3.056, 3.593, -9.636], [0.109, 8.845, -9.479], [-3.1, 8.858, -7.992], [1.518, 6.227, -7.899], [-1.554, 6.224, -7.888], [0.013, 8.871, -7.826], [3.102, 3.541, -7.814], [-0.008, 3.588, -7.809], [-1.55, 9.735, -7.282], [-3.085, 7.122, -7.246], [-0.006, 7.099, -7.237], [0.028, 1.781, -7.244], [1.549, 4.455, -7.226], [-1.566, 4.452, -7.225], [-1.548, 9.753, -5.368], [0.014, 1.775, -5.358], [-0.0, 7.096, -5.35], [-3.076, 7.116, -5.357], [1.542, 4.449, -5.344], [-1.551, 4.44, -5.347], [-0.001, 8.879, -4.724], [1.538, 0.89, -4.71], [1.534, 6.216, -4.703], [-1.543, 6.218, -4.716], [3.081, 3.547, -4.726], [-0.0, 3.553, -4.716], [0.0, 8.879, -2.832], [1.538, 0.888, -2.832], [1.538, 6.215, -2.832], [-1.538, 6.215, -2.832], [3.076, 3.552, -2.832], [0.0, 3.552, -2.832], [-3.076, 5.327, -2.209], [-1.538, 7.991, -2.209], [-1.538, 2.664, -2.209], [0.0, 5.327, -2.209], [0.0, 0.0, -2.209], [1.538, 2.664, -2.209], [-3.076, 5.327, -0.315], [-1.538, 7.991, -0.315], [-1.538, 2.664, -0.315], [0.0, 5.327, -0.315], [0.0, 0.0, -0.315], [1.538, 2.664, -0.315], [0.0, 8.879, 0.315], [1.538, 0.888, 0.315], [1.538, 6.215, 0.315], [-1.538, 6.215, 0.315], [3.076, 3.552, 0.315], [0.0, 3.552, 0.315], [0.0, 8.879, 2.203], [1.538, 0.888, 2.203], [1.538, 6.215, 2.203], [-1.538, 6.215, 2.203], [3.076, 3.552, 2.203], [0.0, 3.552, 2.203], [-1.538, 9.767, 2.826], [0.0, 1.776, 2.826], [0.0, 7.103, 2.826], [-3.076, 7.103, 2.826], [1.538, 4.44, 2.826], [-1.538, 4.44, 2.826], [-1.532, 9.764, 4.716], [-0.001, 1.781, 4.712], [-0.002, 7.101, 4.723], [-3.077, 7.101, 4.719], [1.536, 4.441, 4.717], [-1.546, 4.44, 4.718], [0.003, 8.874, 5.367], [1.539, 0.889, 5.337], [1.533, 6.211, 5.36], [-1.541, 6.213, 5.36], [3.081, 3.553, 5.339], [-0.01, 3.559, 5.353], [3.085, 3.559, 7.213], [1.538, 0.89, 7.21], [-0.018, 3.566, 7.238], [1.534, 6.207, 7.247], [-1.545, 6.212, 7.249], [0.011, 8.87, 7.261], [1.538, 2.681, 7.79], [0.013, 0.012, 7.86], [-1.554, 7.992, 7.866], [3.065, 5.316, 7.881], [-0.008, 5.344, 7.904], [1.554, 7.961, 7.895], [1.546, 2.691, 9.636], [0.005, 0.016, 9.75], [-1.558, 7.988, 9.756], [3.057, 5.26, 9.785], [-0.032, 5.347, 9.816], [1.56, 7.946, 9.804], [0.023, 8.839, 10.278], [-0.011, 3.505, 10.305], [1.558, 0.989, 10.361], [3.065, 3.492, 10.416], [-1.598, 6.241, 10.475], [1.558, 6.162, 10.538], [1.582, 1.524, 11.761], [-0.105, 9.121, 12.06], [-0.034, 3.613, 12.099], [2.891, 2.662, 12.204], [-0.175, 5.279, 12.327], [-1.628, 6.374, 12.444], [1.524, 5.736, 12.456], [1.531, 3.897, 12.717], [-3.267, 6.812, 12.739], [-0.799, 7.784, 12.787], [-1.367, 3.08, 12.866], [3.393, 2.844, 13.855], [1.236, 6.559, 13.875], [-1.52, 5.82, 14.081], [0.902, 1.828, 14.18], [-3.869, 8.047, 14.798], [-0.459, 7.363, 14.852], [-1.583, 4.0, 14.888], [1.785, 3.356, 14.907], [0.543, 8.907, 15.586], [-2.083, 8.083, 15.622], [2.814, 4.907, 15.651], [0.187, 4.084, 15.708], [-1.839, 4.879, 16.642], [0.459, 0.857, 16.598], [0.144, 6.747, 16.643], [2.448, 2.745, 16.649], [1.139, 8.288, 17.407], [3.453, 4.287, 17.435], [-2.315, 8.953, 17.412], [-0.002, 4.971, 17.452], [-2.473, 7.179, 18.184], [-0.182, 3.188, 18.238], [-0.48, 9.045, 18.208], [1.848, 5.039, 18.236], [-0.206, 5.818, 19.247], [2.065, 1.829, 19.214], [1.772, 7.658, 19.212], [4.092, 3.679, 19.243], [-1.857, 6.542, 19.976], [0.454, 2.561, 20.037], [-0.706, 9.894, 20.013], [1.622, 5.895, 20.039], [-0.898, 8.118, 20.776], [1.463, 4.12, 20.814], [-3.447, 7.264, 20.782], [-1.169, 3.277, 20.898]]}}], "notes_on_the_results": {"notes": ["a negative interface energy may mean that the two crystals gain by reacting, or may come from where a free chemical potential was put in its range. The barrier is that of the arrangements found, and another search could give a different one", "the search could add or remove atoms at the chemical potentials given, as if from a reservoir, and the interface energy includes what that gained; had the two crystals been their only source, with pure elements left over, the same cells would give −1.45 J/m², or less if those elements reacted in turn"]}, "run_times": ["structure search with the learned potential PET-MAD, 3 runs (171 to 212 atoms): 825 to 1,144 s each on 16 vCPUs (AMD EPYC).", "r²SCAN relaxation in our DFT code (171 atoms): 676 s on 16 vCPUs (AMD EPYC).", "r²SCAN single point in our DFT code (171 atoms): 732 s on 16 vCPUs (Intel Xeon)."]}